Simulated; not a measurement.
{"material": "amorphous Sb₃₁Ge₁₇Te₅₂", "family": "selector and phase-change alloys", "design": {"base": "Te", "second": "Ge", "second_percent": 17, "third": "Sb", "third_percent": 31, "fourth": null, "fourth_percent": 0}, "nominal_atomic_percent": {"Ge": 17.0, "Sb": 31.0, "Te": 52.0}, "method": "One cell of this glass, which learned potentials quenched from the melt and DFT then relaxed. One cell's values scatter about the glass's. The melts were cooled under a load, which was chosen to bring six trial glasses near their measured densities. So fast a quench leaves more disorder than a real glass has, and the composition may really crystallise or unmix. VASP then calculated the cells in r²SCAN+rVV10 at one k-point, without spin. A cell counts as relaxed if no force is over 0.15 eV/Å. A learned potential proposes how the ions follow a strain or a field, and directions in which it slides are pinned. That can leave one cell's modulus a fifth too high. The moduli are Voigt's averages, an upper bound. Neighbours are counted within 0.4 Å of the sum of their covalent radii but not across four-membered rings, and their means are over the atoms. The mean bond length averages each kind of bond's median. The formation energy is from the elements' crystals and molecules, whose runs had their own cutoff and k-meshes, with no correction. The electrons' responses are plain r²SCAN's. The spectrum is of independent electrons on a finer mesh, with the empty bands raised by HSE06's shift. Tauc's line is fitted where α is 100,000 to 400,000 per cm. The index is at 1550 nm, from that spectrum alone. The index leaves out the defects' absorption, below the Tauc gap or under 0.25 eV in r²SCAN. A nearly gapless cell's index can be a fifth from the others'.", "check_against_measurements": {"summary": "Against measurements on chalcogenide films and glasses, this method's mean error, and its root-mean-square error in a change, were: density 3% low and 4% (32 cases, and 1 with no value); Young's modulus 14% low and 20% (32 cases); index 7% high and 11% (18 cases); dielectric constant κ 4% high and 24% (8 cases, and 2 with no value); Tauc gap 22% low and 29% (27 cases). Over amorphous materials of all sorts, they were 1% high and 2% for 50 bond lengths, and 1% high and 13% for 53 coordination numbers. Between like materials the Tauc gap did no better than predicting no change. There were too few cases to judge dielectric constant κ. No formation energy or thermal conductivity was compared.", "properties": {"density": {"bar": "met", "least_change_taken_as_resolved": "10%"}, "Young's modulus": {"bar": "missed, with an error in a change of 20%, against a bar of 13% and 44% for predicting no change", "least_change_taken_as_resolved": "22%"}, "refractive index": {"bar": "missed, with an error in a change of 11%, against a bar of 3.5% and 22% for predicting no change", "least_change_taken_as_resolved": "13%"}, "mean bond length": {"bar": "missed, with an error in a change of 2.7% among films, against a bar of 2% and 22% for predicting no change", "least_change_taken_as_resolved": "4%"}, "mean coordination number": {"bar": "missed, with an error in a change of 13% (15% among films), against a bar of 10% and 69% for predicting no change", "least_change_taken_as_resolved": "17%"}}, "failed": {"Tauc gap, between like materials": "an error in a change of 29%, against a bar of 9% and 24% for predicting no change"}}, "atoms_in_the_cell": {"Ge": 17, "Sb": 32, "Te": 53}, "density_g_per_cm3": 5.831, "youngs_modulus_gpa": 25.264, "mean_coordination": 2.784, "mean_bond_length_angstrom": 2.837, "formation_energy_ev_per_atom": 0.024, "refractive_index": 5.334, "tauc_gap_ev": 0.59, "bulk_modulus_gpa": 20.15, "shear_modulus_gpa": 9.784, "electronic_dielectric_constant": 22.839, "hse06_gap_between_levels_at_gamma_ev": 0.793, "failures": [], "structure_from_the_learned_potential": {"cubic_cell_side_angstrom": 14.886, "positions_angstrom": {"Ge": [[9.183, 11.113, 9.321], [1.964, 10.727, 4.168], [1.443, 1.149, 6.823], [1.711, 12.042, 1.918], [7.852, 10.166, 1.365], [0.531, 5.847, 3.178], [13.187, 3.215, 12.195], [11.37, 10.637, 13.65], [6.701, 1.064, 12.233], [6.352, 8.859, 14.77], [4.011, 5.884, 0.917], [8.492, 8.825, 8.637], [3.942, 0.186, 14.771], [0.922, 13.298, 6.29], [0.178, 1.659, 12.875], [10.136, 1.251, 10.701], [4.525, 1.515, 11.069]], "Sb": [[5.975, 6.472, 7.78], [12.881, 9.11, 2.315], [9.552, 2.729, 14.41], [3.834, 8.604, 0.833], [7.525, 6.902, 10.208], [2.299, 8.128, 4.752], [6.161, 2.925, 1.609], [5.049, 12.323, 12.619], [11.376, 5.844, 4.245], [8.779, 13.875, 2.387], [1.902, 13.896, 12.781], [5.125, 3.355, 6.69], [6.948, 10.128, 12.477], [1.82, 9.518, 11.141], [13.867, 0.045, 9.466], [10.415, 13.883, 7.162], [7.916, 2.936, 5.698], [13.307, 13.151, 3.555], [12.934, 10.788, 9.884], [6.659, 14.628, 8.919], [0.257, 6.694, 13.926], [4.235, 14.276, 3.893], [5.537, 4.522, 14.069], [8.728, 10.291, 5.14], [13.403, 2.352, 4.176], [12.544, 0.057, 0.778], [14.845, 5.008, 7.211], [2.51, 11.153, 13.398], [10.543, 7.434, 7.486], [7.375, 6.596, 3.074], [12.316, 7.178, 11.237], [2.832, 14.48, 10.04]], "Te": [[6.73, 0.465, 14.787], [7.647, 6.608, 0.134], [13.97, 14.04, 12.429], [11.736, 3.663, 6.027], [10.862, 1.392, 2.599], [6.887, 11.675, 3.324], [1.232, 3.384, 5.191], [10.489, 12.554, 4.235], [8.223, 5.872, 6.177], [9.044, 11.803, 14.658], [1.27, 2.369, 9.143], [10.251, 9.311, 11.467], [12.336, 2.612, 9.781], [9.181, 4.437, 2.753], [4.834, 8.937, 3.528], [2.57, 8.743, 7.502], [13.251, 11.629, 1.145], [8.176, 3.223, 11.929], [10.764, 0.382, 13.374], [13.067, 4.725, 2.256], [2.379, 6.108, 8.324], [3.598, 1.764, 2.129], [14.335, 11.048, 5.219], [3.346, 2.735, 13.052], [14.777, 5.164, 11.407], [7.709, 12.598, 7.264], [5.419, 3.495, 9.537], [10.392, 5.539, 9.537], [13.301, 0.188, 6.442], [8.872, 1.571, 8.159], [2.786, 7.314, 12.76], [13.382, 8.14, 8.806], [14.231, 9.373, 12.537], [11.509, 8.209, 14.863], [7.107, 0.43, 4.196], [11.248, 10.996, 7.463], [1.702, 4.671, 0.654], [4.335, 12.58, 1.337], [11.292, 13.668, 9.961], [14.103, 7.153, 5.43], [1.251, 14.312, 3.468], [3.458, 11.957, 5.995], [9.632, 8.824, 2.813], [6.439, 9.181, 6.934], [14.657, 1.858, 0.617], [4.193, 0.679, 6.651], [4.868, 5.071, 3.33], [7.987, 13.882, 11.322], [0.456, 12.128, 9.02], [4.595, 12.197, 9.837], [11.455, 4.63, 13.559], [0.64, 8.26, 1.759], [5.25, 8.599, 10.819]]}}, "structure_relaxed_by_dft": {"cubic_cell_side_angstrom": 15.018, "positions_angstrom": {"Ge": [[9.332, 11.264, 9.545], [1.869, 10.904, 4.074], [1.574, 1.157, 6.831], [1.778, 12.304, 1.847], [8.003, 10.263, 1.414], [0.613, 5.995, 3.245], [13.262, 3.172, 12.281], [11.486, 10.726, 13.768], [6.723, 1.103, 12.273], [6.465, 8.927, 14.956], [4.055, 5.907, 0.956], [8.615, 8.93, 8.831], [3.994, 0.319, 14.711], [0.926, 13.474, 6.314], [0.107, 1.461, 12.845], [10.111, 1.283, 10.636], [4.512, 1.479, 11.056]], "Sb": [[6.071, 6.623, 7.774], [13.069, 9.311, 2.411], [9.595, 2.777, 14.498], [3.976, 8.637, 0.925], [7.556, 6.917, 10.306], [2.329, 8.287, 4.654], [6.237, 2.977, 1.62], [5.041, 12.429, 12.893], [11.757, 6.003, 4.449], [9.031, 14.087, 2.56], [1.782, 13.915, 12.973], [5.212, 3.39, 6.738], [6.985, 10.268, 12.648], [1.827, 9.536, 11.313], [13.905, 0.359, 9.404], [10.531, 13.998, 7.274], [8.158, 2.988, 5.641], [13.39, 13.292, 3.511], [13.088, 11.05, 9.989], [6.635, 14.523, 9.083], [0.242, 6.673, 14.007], [4.251, 14.445, 3.766], [5.664, 4.643, 14.222], [8.816, 10.224, 5.205], [13.587, 2.451, 4.121], [12.671, 0.029, 0.519], [0.024, 4.891, 7.407], [2.518, 11.186, 13.583], [10.679, 7.555, 7.555], [7.365, 6.598, 3.204], [12.36, 7.187, 11.386], [2.649, 14.434, 10.213]], "Te": [[6.768, 0.531, 14.834], [7.738, 6.611, 0.173], [13.99, 13.915, 12.602], [11.89, 3.6, 6.026], [11.001, 1.421, 2.407], [7.033, 11.716, 3.43], [1.256, 3.423, 5.227], [10.688, 12.513, 4.285], [8.304, 6.017, 6.202], [9.219, 11.939, 14.869], [1.244, 2.57, 9.084], [10.32, 9.292, 11.676], [12.297, 2.768, 9.774], [9.12, 4.392, 2.928], [4.924, 8.941, 3.657], [2.381, 8.776, 7.436], [13.571, 11.768, 1.134], [8.265, 3.24, 11.987], [10.879, 0.503, 13.41], [13.237, 4.757, 2.328], [2.393, 6.163, 8.35], [3.639, 1.825, 1.976], [14.404, 11.205, 5.158], [3.394, 2.695, 13.128], [14.967, 5.082, 11.542], [7.825, 12.558, 7.445], [5.315, 3.597, 9.604], [10.399, 5.628, 9.607], [13.272, 0.225, 6.571], [8.776, 1.437, 8.199], [2.817, 7.305, 12.92], [13.358, 8.249, 8.947], [14.349, 9.311, 12.668], [11.582, 8.386, 0.102], [7.286, 0.458, 4.368], [11.362, 11.09, 7.653], [1.726, 4.727, 0.714], [4.514, 12.629, 1.428], [11.459, 13.88, 10.048], [14.172, 7.162, 5.512], [1.296, 14.525, 3.495], [3.401, 12.127, 5.889], [9.671, 8.771, 2.87], [6.497, 9.386, 7.148], [14.791, 1.854, 0.461], [4.283, 0.748, 6.655], [4.867, 5.059, 3.378], [8.015, 13.961, 11.479], [0.524, 12.157, 9.077], [4.484, 12.273, 10.075], [11.569, 4.663, 13.721], [0.577, 8.315, 1.685], [5.349, 8.808, 10.863]]}}, "run_times": ["melt and quench on a learned NEP in LAMMPS, and an anneal on PET-MAD-S 1.6, 6 runs (98 to 102 atoms): 1,087 to 1,625 s each on 4 vCPUs (AMD EPYC).", "r²SCAN+rVV10 relaxation in VASP, 5 runs (98 to 102 atoms): 981 to 1,719 s each on 16 vCPUs (AMD EPYC, Intel Xeon).", "r²SCAN response to a field in VASP, with no result, 2 runs: 157 to 15,580 s each on 16 vCPUs (AMD EPYC).", "r²SCAN+rVV10 elastic constants in VASP, 5 runs (98 to 102 atoms): 991 to 1,550 s each on 16 vCPUs (AMD EPYC).", "HSE06 levels in VASP, 3 runs (98 to 102 atoms): 234 to 263 s each on 16 vCPUs (AMD EPYC, Intel Xeon).", "r²SCAN optical spectrum in VASP, 3 runs (98 to 102 atoms): 743 to 1,152 s each on 16 vCPUs (AMD EPYC).", "r²SCAN response to a field in VASP (102 atoms): 10,440 s on 16 vCPUs (AMD EPYC).", "r²SCAN+rVV10 force constants in VASP (102 atoms): 708 s on 16 vCPUs (AMD EPYC)."]}